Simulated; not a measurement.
{"formula": "Ca3Ga2N4", "space_group": "C2/c", "property": "infrared spectrum", "method": {"name": "r²SCAN, from the harmonic vibrations at Γ and the Born charges", "program": "dft", "known_error": "In our tests of r²SCAN on 200 measured infrared and Raman lines of 41 crystals, half of the frequencies were within 1.6% and nine in ten within 7%, soft ones worst, but no intensity was compared with a measurement."}, "notes": ["By symmetry, the optical modes are 13Ag + 14Bg, seen in Raman spectra alone; and 12Au + 12Bu, seen in infrared spectra alone.", "The lines are at their harmonic, transverse frequencies. Stability away from Γ wasn't calculated. Intensities are areas, averaged over directions and for a mole of the formula as it's written. A relative one has the largest as 100, and is null where symmetry forbids the line. Brackets give the direction of the field that is absorbed. Only the main shares of the kinetic energy are given. A line with no motion named may still stretch bonds.", "The remaining notes are on the crystal's structure and ground state.", "The gap in r²SCAN is typically 20 to 30% too narrow, by our tests."], "caution": "Some of these results are doubtful; see the notes after them.", "structure": {"cell": {"a": 10.628, "b": 8.321, "c": 5.553, "beta": 91.19}, "sites": [["Ca", "4e", 0, 0.1016, 0.25], ["Ca", "8f", 0.1163, 0.3647, 0.5449], ["Ga", "8f", 0.203, 0.1192, 0.9054], ["N", "8f", 0.1178, 0.325, 0.0185], ["N", "8f", 0.158, 0.0812, 0.568]], "relaxed_in": "r²SCAN", "starting_structure": "a measured one from the Crystallography Open Database"}, "values": {"infrared_active_lines": 24, "strongest_line_cm-1": 458, "its_intensity_km_per_mol": 1873, "total_intensity_km_per_mol": 9269, "highest_polar_longitudinal_frequency_cm-1": 707, "lines": [{"frequency_cm-1": 117, "symmetry": "Ag", "relative_intensity": null, "raman_active": true, "kinetic_energy": "Ca 96%"}, {"frequency_cm-1": 125, "symmetry": "Bu (⊥ b)", "relative_intensity": 19, "raman_active": false, "kinetic_energy": "Ca 73%, Ga 18%"}, {"frequency_cm-1": 127, "symmetry": "Bg", "relative_intensity": null, "raman_active": true, "kinetic_energy": "Ca 71%, Ga 25%"}, {"frequency_cm-1": 131, "symmetry": "Ag", "relative_intensity": null, "raman_active": true, "kinetic_energy": "Ga 55%, Ca 38%"}, {"frequency_cm-1": 137, "symmetry": "Au (∥ b)", "relative_intensity": 0, "raman_active": false, "kinetic_energy": "Ca 89%"}, {"frequency_cm-1": 143, "symmetry": "Bu (⊥ b)", "relative_intensity": 4, "raman_active": false, "kinetic_energy": "Ca 56%, Ga 39%"}, {"frequency_cm-1": 162, "symmetry": "Ag", "relative_intensity": null, "raman_active": true, "kinetic_energy": "Ga 85%"}, {"frequency_cm-1": 171, "symmetry": "Bg", "relative_intensity": null, "raman_active": true, "kinetic_energy": "Ca 68%, Ga 30%"}, {"frequency_cm-1": 172, "symmetry": "Au (∥ b)", "relative_intensity": 1, "raman_active": false, "kinetic_energy": "Ca 50%, Ga 36%"}, {"frequency_cm-1": 177, "symmetry": "Au (∥ b)", "relative_intensity": 0, "raman_active": false, "kinetic_energy": "Ga 50%, Ca 44%"}, {"frequency_cm-1": 183, "symmetry": "Bu (⊥ b)", "relative_intensity": 3, "raman_active": false, "kinetic_energy": "Ca 74%, Ga 20%"}, {"frequency_cm-1": 184, "symmetry": "Bg", "relative_intensity": null, "raman_active": true, "kinetic_energy": "Ca 49%, Ga 40%"}, {"frequency_cm-1": 211, "symmetry": "Au (∥ b)", "relative_intensity": 1, "raman_active": false, "kinetic_energy": "Ca 52%, Ga 45%"}, {"frequency_cm-1": 211, "symmetry": "Bu (⊥ b)", "relative_intensity": 13, "raman_active": false, "kinetic_energy": "Ca 61%, Ga 25%"}, {"frequency_cm-1": 216, "symmetry": "Bg", "relative_intensity": null, "raman_active": true, "kinetic_energy": "Ca 54%, Ga 44%"}, {"frequency_cm-1": 225, "symmetry": "Au (∥ b)", "relative_intensity": 11, "raman_active": false, "kinetic_energy": "Ga 42%, Ca 33%, N 25%"}, {"frequency_cm-1": 231, "symmetry": "Bg", "relative_intensity": null, "raman_active": true, "kinetic_energy": "Ca 59%, Ga 30%"}, {"frequency_cm-1": 233, "symmetry": "Ag", "relative_intensity": null, "raman_active": true, "kinetic_energy": "Ca 67%, Ga 31%"}, {"frequency_cm-1": 248, "symmetry": "Ag", "relative_intensity": null, "raman_active": true, "kinetic_energy": "Ca 62%, Ga 26%"}, {"frequency_cm-1": 258, "symmetry": "Bg", "relative_intensity": null, "raman_active": true, "kinetic_energy": "N 60%, Ca 34%"}, {"frequency_cm-1": 264, "symmetry": "Bg", "relative_intensity": null, "raman_active": true, "kinetic_energy": "Ca 45%, Ga 29%, N 25%"}, {"frequency_cm-1": 274, "symmetry": "Ag", "relative_intensity": null, "raman_active": true, "kinetic_energy": "Ca 71%, Ga 15%"}, {"frequency_cm-1": 278, "symmetry": "Bu (⊥ b)", "relative_intensity": 45, "raman_active": false, "kinetic_energy": "Ca 62%, Ga 21%, N 17%"}, {"frequency_cm-1": 294, "symmetry": "Bu (⊥ b)", "relative_intensity": 7, "raman_active": false, "kinetic_energy": "Ca 56%, N 30%"}, {"frequency_cm-1": 296, "symmetry": "Au (∥ b)", "relative_intensity": 19, "raman_active": false, "kinetic_energy": "Ca 74%"}, {"frequency_cm-1": 299, "symmetry": "Bg", "relative_intensity": null, "raman_active": true, "kinetic_energy": "Ga 51%, Ca 42%"}, {"frequency_cm-1": 304, "symmetry": "Ag", "relative_intensity": null, "raman_active": true, "kinetic_energy": "Ca 38%, N 36%, Ga 27%"}, {"frequency_cm-1": 308, "symmetry": "Ag", "relative_intensity": null, "raman_active": true, "kinetic_energy": "N 54%, Ga 24%, Ca 22%"}, {"frequency_cm-1": 319, "symmetry": "Bu (⊥ b)", "relative_intensity": 20, "raman_active": false, "kinetic_energy": "N 51%, Ca 29%, Ga 19%"}, {"frequency_cm-1": 330, "symmetry": "Bg", "relative_intensity": null, "raman_active": true, "kinetic_energy": "Ca 63%, Ga 24%"}, {"frequency_cm-1": 344, "symmetry": "Au (∥ b)", "relative_intensity": 17, "raman_active": false, "kinetic_energy": "N 95%"}, {"frequency_cm-1": 348, "symmetry": "Bu (⊥ b)", "relative_intensity": 38, "raman_active": false, "kinetic_energy": "N 84%"}, {"frequency_cm-1": 366, "symmetry": "Ag", "relative_intensity": null, "raman_active": true, "kinetic_energy": "N 85%"}, {"frequency_cm-1": 372, "symmetry": "Au (∥ b)", "relative_intensity": 5, "raman_active": false, "kinetic_energy": "N 63%, Ga 26%"}, {"frequency_cm-1": 375, "symmetry": "Bg", "relative_intensity": null, "raman_active": true, "kinetic_energy": "N 86%"}, {"frequency_cm-1": 404, "symmetry": "Au (∥ b)", "relative_intensity": 99, "raman_active": false, "kinetic_energy": "N 81%, Ga 16%", "motion": "stretches Ga–N"}, {"frequency_cm-1": 416, "symmetry": "Bu (⊥ b)", "relative_intensity": 20, "raman_active": false, "kinetic_energy": "N 82%, Ga 16%", "motion": "stretches Ga–N"}, {"frequency_cm-1": 425, "symmetry": "Bg", "relative_intensity": null, "raman_active": true, "kinetic_energy": "N 96%", "motion": "stretches Ga–N"}, {"frequency_cm-1": 453, "symmetry": "Ag", "relative_intensity": null, "raman_active": true, "kinetic_energy": "N 91%", "motion": "stretches Ga–N"}, {"frequency_cm-1": 458, "symmetry": "Bu (⊥ b)", "relative_intensity": 100, "raman_active": false, "kinetic_energy": "N 78%, Ga 19%", "motion": "stretches Ga–N"}, {"frequency_cm-1": 477, "symmetry": "Au (∥ b)", "relative_intensity": 13, "raman_active": false, "kinetic_energy": "N 89%", "motion": "stretches Ga–N"}, {"frequency_cm-1": 496, "symmetry": "Bg", "relative_intensity": null, "raman_active": true, "kinetic_energy": "N 90%", "motion": "stretches Ga–N"}, {"frequency_cm-1": 511, "symmetry": "Ag", "relative_intensity": null, "raman_active": true, "kinetic_energy": "N 92%", "motion": "stretches Ga–N"}, {"frequency_cm-1": 546, "symmetry": "Bu (⊥ b)", "relative_intensity": 12, "raman_active": false, "kinetic_energy": "N 93%", "motion": "stretches Ga–N"}, {"frequency_cm-1": 566, "symmetry": "Bg", "relative_intensity": null, "raman_active": true, "kinetic_energy": "N 97%", "motion": "stretches Ga–N"}, {"frequency_cm-1": 570, "symmetry": "Au (∥ b)", "relative_intensity": 3, "raman_active": false, "kinetic_energy": "N 93%", "motion": "stretches Ga–N"}, {"frequency_cm-1": 576, "symmetry": "Ag", "relative_intensity": null, "raman_active": true, "kinetic_energy": "N 98%", "motion": "stretches Ga–N"}, {"frequency_cm-1": 610, "symmetry": "Bu (⊥ b)", "relative_intensity": 34, "raman_active": false, "kinetic_energy": "N 95%", "motion": "stretches Ga–N"}, {"frequency_cm-1": 618, "symmetry": "Ag", "relative_intensity": null, "raman_active": true, "kinetic_energy": "N 94%", "motion": "stretches Ga–N"}, {"frequency_cm-1": 677, "symmetry": "Au (∥ b)", "relative_intensity": 11, "raman_active": false, "kinetic_energy": "N 99%", "motion": "stretches Ga–N"}, {"frequency_cm-1": 682, "symmetry": "Bg", "relative_intensity": null, "raman_active": true, "kinetic_energy": "N 97%", "motion": "stretches Ga–N"}]}, "ground_state": {"method": "r²SCAN", "program": "dft", "energy_above_hull_meV_per_atom": 0, "magnetic_order": "none"}, "notes_on_the_results": {"notes": ["The second strongest line, at 404 cm⁻¹, is 99% as strong as the strongest, so a small error could make them change places.", "The Born charges, as means over directions and each element's atoms, are 2.39 for Ca, 2.36 for Ga and −2.97 for N."]}, "run_times": {"this_property": ["r²SCAN DFPT Γ-point phonons, permittivity and Born charges with their ground state (18 atoms, 72 k-points, further k-points of its own for the field's response): 47 s on 16 vCPUs (AMD EPYC)."]}}